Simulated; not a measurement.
{"formula": "BiCrSnO6", "space_group": "P4_2nm", "property": "lattice thermal conductivity", "of": {"temperature_K": 300}, "method": {"name": "the phonons' Boltzmann equation with three-phonon, four-phonon and isotope scattering but none by spins, and wave-like tunnelling between branches, on forces from r²SCAN+U", "program": "The DFT code, phono3py 4.13 and FourPhonon 1.3, with our own scripts for the force constants", "known_error": "In our test of r²SCAN near 300 K on 44 crystals that are bonded in three dimensions, it lay typically 13% above single crystals' measured values and 50% above polycrystals', and one in ten was off by a factor of 2. None of those was a metal or a magnet, or held hydrogen."}, "notes": ["The conductivity is a mean over directions, for the perfect lattice as it is at 0 K, whether or not that survives to this temperature.", "The forces are those of the antiferromagnetic state that was calculated, at 0 K. Heat that the spins carry is left out, and so is their scattering of phonons. That scattering would lower the lattice's part, above all where the spins are disordered. In our test at 300 K, MnF₂, MnO and MnTe, and NiO and Fe₂O₃ with a U, came out at 0.7 to 1.4 times their measured conductivities, but Cr₂O₃ at 3.4 times.", "The strongest bonds set the cubic forces' share, which says little of a loosely held atom.", "The carriers' medians are weighted by the heat that each mode carries, and that of the free path needn't be the product of the other two. These medians follow whichever modes still carry the heat, so more scattering can raise them.", "Branches are counted from the lowest at each wavevector.", "The phonons' mesh has 405 wavevectors, and a listed mode's share of the heat is that of all its equivalent wavevectors together. The modes nearest Γ also stand for the longer waves that the mesh misses, so their shares, and those of the lowest frequencies, depend on the mesh.", "Tunnelling between branches is in the conductivity, and is left out of the shares of the heat and of the medians.", "The crystal is taken as perfectly ordered, and any mixing of its elements on one kind of site, as in a solid solution, would usually lower the conductivity, and greatly if their masses differ widely.", "The heat capacity and the diffusivity too are the vibrations' alone.", "Wavevectors q are in the reciprocal axes of the conventional cell.", "The vibrations are calculated without spin–orbit coupling, which can shift them with such heavy atoms.", "The remaining notes are on the crystal's structure and ground state.", "In our tests on oxides, the gap in r²SCAN with a U missed measured ones by 0.5 eV on average, and was about as often too wide as too narrow.", "r²SCAN+U can choose the wrong magnetic order, or give one to a crystal that really has none."], "caution": "Some of these results are doubtful; see the notes after them.", "structure": {"cell": {"a": 4.735, "c": 9.557}, "sites": [["Bi", "2a", 0, 0, 0], ["Cr", "2a", 0, 0, 0.3334], ["Sn", "2a", 0, 0, 0.6674], ["O", "4c", 0.1861, 0.1861, 0.4964], ["O", "4c", 0.1921, 0.1921, 0.1744], ["O", "4c", 0.2016, 0.2016, 0.8306]], "relaxed_in": "r²SCAN+U (U = 1 eV on Cr)", "starting_structure": "a calculated one from the Alexandria database"}, "values": {"conductivity_W_per_m_K": 20, "conductivity_by_axis_W_per_m_K": {"a": 20, "b": 20, "c": 22}, "isotopically_pure_conductivity_W_per_m_K": 21, "conductivity_in_100_nm_grains_W_per_m_K": 9.8, "conductivity_by_axis_within_one_100_nm_grain_W_per_m_K": {"a": 10, "b": 10, "c": 8.7}, "frequency_below_which_heat_is_carried_in_100_nm_grains_cm-1": {"50%": 92, "90%": 232}, "percent_of_heat_by_the_lowest_three_branches_in_100_nm_grains": 55, "lattice_thermal_diffusivity_mm2_per_s": 7.8, "isochoric_heat_capacity_MJ_per_m3_K": 2.62, "heat_carriers": {"median_free_path_nm": 110, "median_speed_km_per_s": 3.3, "median_lifetime_ps": 30, "percent_of_heat_capacity_that_carries_half_the_heat": 0.87}, "frequency_below_which_heat_is_carried_cm-1": {"50%": 68, "90%": 156}, "percent_of_heat_by_frequency_cm-1": {"0 to 50": 24, "50 to 75": 31, "75 to 100": 19, "100 to 125": 11, "125 to 150": 4, "150 to 175": 2, "175 to 200": 2, "200 to 225": 2, "225 to 250": 2, "over 250": 4}, "percent_of_heat_by_branch": {"1": 31, "2": 18, "3": 24, "4": 5, "5": 8, "6": 2, "7 to 54": 12}, "modes_that_carry_the_most_heat": [{"branch": 3, "at": "q = (1/9, 0, 1/5)", "equivalent_wavevectors": 8, "frequency_cm-1": 68, "speed_km_per_s": 6.4, "lifetime_ps": 45, "percent_of_heat": 5.6}, {"branch": 3, "at": "q = (0, 0, 1/5)", "equivalent_wavevectors": 2, "frequency_cm-1": 52, "speed_km_per_s": 7.3, "lifetime_ps": 130, "percent_of_heat": 5.5}, {"branch": 3, "at": "q = (1/9, 0, 0)", "equivalent_wavevectors": 4, "frequency_cm-1": 44, "speed_km_per_s": 5.5, "lifetime_ps": 70, "percent_of_heat": 3.9}, {"branch": 1, "at": "q = (1/9, 0, 0)", "equivalent_wavevectors": 4, "frequency_cm-1": 28, "speed_km_per_s": 3.5, "lifetime_ps": 170, "percent_of_heat": 3.9}, {"branch": 1, "at": "q = (1/9, 0, 1/5)", "equivalent_wavevectors": 8, "frequency_cm-1": 35, "speed_km_per_s": 3.3, "lifetime_ps": 110, "percent_of_heat": 3.7}, {"branch": 1, "at": "q = (2/9, 1/9, 1/5)", "equivalent_wavevectors": 16, "frequency_cm-1": 54, "speed_km_per_s": 3.7, "lifetime_ps": 40, "percent_of_heat": 2.5}, {"branch": 1, "at": "q = (1/9, 1/9, 1/5)", "equivalent_wavevectors": 8, "frequency_cm-1": 34, "speed_km_per_s": 2.9, "lifetime_ps": 93, "percent_of_heat": 2.2}, {"branch": 2, "at": "q = (1/9, 1/9, 1/5)", "equivalent_wavevectors": 8, "frequency_cm-1": 53, "speed_km_per_s": 4.0, "lifetime_ps": 50, "percent_of_heat": 2.1}], "heat_capacity_weighted_anharmonic_linewidth_percent_of_frequency": 0.84, "cubic_forces_at_classical_thermal_displacements_percent_of_harmonic": 14, "four_phonon_percent_of_heat_carrying_phonons_scattering": 4, "tunnelling_percent_of_conductivity": 2}, "ground_state": {"method": "r²SCAN+U", "program": "dft", "energy_above_hull_meV_per_atom": 82, "magnetic_order": "antiferromagnetic"}, "notes_on_the_results": {"notes": ["The force constants were fitted to the forces in 40 randomly displaced supercells, without the long-range forces of Born charges, which couldn't be calculated.", "The conductivity would be 4% higher without four-phonon scattering, and 1% higher in the relaxation-time approximation.", "Our own correction for the longest sound waves, which phono3py's mesh samples poorly, gives 15% of the conductivity.", "The grains' walls are taken to scatter every phonon. The conductivity in grains includes 0.32 W/(m K) of tunnelling, which was calculated again with the walls' scattering added to the modes' widths. The values by axis within one grain include tunnelling.", "By the fitted force constants, the lowest optical mode at Γ is 84 cm⁻¹, moving the atoms mostly perpendicular to c, with 69% of its kinetic energy on Bi and 25% on Sn; and the lowest mode of the waves that double the cell, at Z, is 57 cm⁻¹, moving the atoms mostly perpendicular to c, with 56% of its kinetic energy on Bi, 24% on Sn and 13% on O. A mode can be low because its atoms are heavy, so these shares needn't show which atom is held most loosely.", "A separate calculation of its harmonic spectrum, by frozen waves, found no imaginary mode at its own wavevectors.", "The remaining notes are on the crystal's structure and ground state.", "The ground state's band edges weren't searched for again with spin–orbit coupling, so its gap with that may be too wide."]}, "run_times": {"this_property": ["Drawing of randomly displaced supercells: 4 s on 4 vCPUs (AMD EPYC).", "r²SCAN+U single point, 44 runs (spin-polarised): from 46 s (108 atoms, 6 k-points) to 5.4 min (180 atoms, 12 k-points) on 16 vCPUs (AMD EPYC), summing to 79 min.", "PBEsol+U single point, 2 runs (36 atoms, 32 k-points, spin-polarised): 25 to 29 s each on 4 vCPUs (AMD EPYC).", "PBEsol+U single point, 2 runs (36 atoms, spin-polarised): 32 s (128 k-points) and 32 s (100 k-points) on 16 vCPUs (AMD EPYC).", "PBEsol+U search for the lowest filling of the orbitals (36 atoms, 9 k-points, spin-polarised, light settings): 18 s on 4 vCPUs (AMD EPYC).", "PBEsol+U relaxation (36 atoms, 75 k-points, spin-polarised, 5 steps): 27 s on 16 vCPUs (AMD EPYC).", "PBEsol+U single point with band energies, 2 runs (36 atoms, 100 k-points, spin-polarised): 29 s (bands at 3 k-points) and 50 s (bands at 34 k-points) on 16 vCPUs (AMD EPYC).", "phono3py and FourPhonon, phonon Boltzmann transport with three-phonon scattering and randomly sampled four-phonon processes, after a fit of force constants to given forces (18 atoms, 405 three-phonon q-points): 2.8 min on 16 vCPUs (AMD EPYC).", "Together these used 23 vCPU-hours."]}}